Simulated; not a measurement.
{"formula": "MgZrPtAg", "space_group": "F-43m", "property": "plasma frequency and Fermi velocity", "method": {"name": "r²SCAN", "program": "The DFT code and BoltzTraP2 26.3.1", "known_error": "In our tests on 28 metals, its plasma frequencies missed the measured ones by 13% in the median and were mostly too high, most of all in the magnets Fe and FeSn, at 1.7 and 2.6 times the measured."}, "notes": ["BoltzTraP2 interpolated the bands from 256 irreducible k-points. The sums over the Fermi surface are at 300 K, without spin–orbit coupling. The plasma frequency is Drude's, unscreened. All electrons are taken to have one mean free path λ, which isn't calculated. Correlations that make electrons heavier are left out."], "structure": {"cell": {"a": 6.601}, "sites": [["Mg", "4a", 0, 0, 0], ["Zr", "4b", 0.5, 0.5, 0.5], ["Pt", "4c", 0.25, 0.25, 0.25], ["Ag", "4d", 0.75, 0.75, 0.75]], "relaxed_in": "r²SCAN", "starting_structure": "a calculated one from the Open Quantum Materials Database"}, "values": {"plasma_frequency_eV": 4.62, "rms_fermi_velocity_1e5_m_per_s": 4.87, "resistivity_times_mean_free_path_1e-16_ohm_m2": 11.5}, "ground_state": {"method": "r²SCAN", "program": "dft", "energy_above_hull_meV_per_atom": 102, "magnetic_order": "none"}, "notes_on_the_results": {"notes": ["On their own k-mesh, these sums have 0.62 states per eV and atom at the Fermi level."]}, "run_times": {"this_property": ["r²SCAN single point with band energies, 5 runs (4 atoms, 9×9×9 k-mesh): from 10 s (bands at 45 k-points) to 30 s (bands at 320 k-points) on 4 vCPUs (Intel Xeon), summing to 99 s.", "BoltzTraP2, band interpolation and Boltzmann transport, 3 runs (4 atoms, 3 bands): from 5 s (45 irreducible k-points) to 7 s (256 irreducible k-points) on 4 vCPUs (Intel Xeon), summing to 17 s.", "Together these used 7.7 vCPU-minutes."]}}